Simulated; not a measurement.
{"title": "H• breaking the last Ge–Si back bond of (*Si)GeH₂F, from the Ge side, on Si(111), with one H on each top Si atom", "sort": "a radical's attack on the last back bond", "process": "chemical etching, by neutral molecules or atoms in a vacuum, with no ions, light or solvent", "equation": "(*Si)GeH₂F + H(g) → *Si• + GeH₃F(g)", "notation": "A star marks an atom that is bound to the rest of the solid, a dot a dangling bond, and (g) one molecule or atom in the gas.", "surface": "Si(111), with one H on each top Si atom. In place of one H, a further Ge atom with H, H and F was bound to the surface.", "molecules": ["H, hydrogen atom"], "series": [{"series": "A radical breaks one of a surface atom's bonds (the etchant: H; the surface: Si(111), with one H on each top Si atom; the site: 1; the bond: to *Si (a back bond); the atom's bonds to the solid: 1; the atom that the radical attacks: the reacting one; the added atom: Ge)", "what_changes": "the atom's end groups", "here": "H₂F"}], "method": {"slab": "The slab was cut from the bulk crystal, with 3 bilayers and an H-capped back. The lowest bilayer and its H are held. For this record DFT relaxed all but the 27 held atoms of the slab's 75 (GeSi₅₄H₁₉F), in a periodic cell of 11.53 by 11.53 Å at 120° (1.15 nm²) that is 27.5 Å high. The cell's sides and the held atoms' places were set beforehand, with our DFT code, another plane-wave PAW code.", "dft": "Plane-wave PAW DFT in VASP 6.6.1, with a cutoff of 500 eV, a 2×2 mesh of k-points shifted from Γ by 0.5 and 0.5 of a step, Gaussian smearing of 0.01 eV and a dipole correction. Each gas is one molecule in a box, at the same cutoff. The PAW datasets are VASP's F_GW_new, Ge_d, H_GW and Si, whose projectors are applied in real space on slabs. Structures were converged on r²SCAN+rVV10's own forces, to 0.03 eV/Å unless a doubt says otherwise, by our optimiser, in which a learned potential only chooses the next point. Each energy is then a single point from a fresh start, with its total moment held at a whole number. Where a closed shell on a slab had orbitals that polarise easily, or a narrow gap, a start with opposed moments was tried too, and a triplet if that won, if the gap was narrow or, in r²SCAN+rVV10, if one atom had filled and empty levels close together. A molecule with a small gap was tried at other total moments. Other methods began from r²SCAN+rVV10's moments, and on a slab kept an open shell's total. The lowest state is given, and that search can miss a lower one. The values in HSE06-D3(BJ), rev-vdW-DF2 and RPBE are such single points on r²SCAN+rVV10's structures, and not those methods' own minima or saddles. RPBE has no dispersion term, so can put a state that dispersion binds, as it does a large adsorbed molecule, far too high. Short launches in RPBE start each run, seed its spins, and print the charges of r²SCAN+rVV10's orbitals, which they then hold still. Their energies and forces, of which VASP can warn, aren't used. HSE06's exact exchange is on VASP's coarser grid (PRECFOCK = Fast), which by an estimate puts about 1% of such cases off by 0.02 to 0.05 eV, or over 10% of a small value.", "search": "Paths were searched with the potential PET-MAD (PET-MAD-S 1.6, learned from r²SCAN without spin), with D3(BJ) added. From 1 choice of reacting atoms it relaxed 80 poses with the bonds half made, tried to climb from 2 of them to saddles, and drove the bonds from 10 other starts, and found 10 paths, repeats included. 2 of the lowest paths were then tried in DFT. The record gives one that runs downhill from the gas if there is one, and otherwise the lowest, preferring those without side reactions. A lower path, or another reaction altogether, may exist. Any barrier between the gas and the path's start wasn't searched for in DFT. Beside those counts, a second search from 22 new starts, with another learned potential, offered DFT one further path. Paths that begin after some other reaction were refused. The lowest product was also sought by a second search, from new starts.", "clusters": "A value “on a cluster” is the slab's in HSE06-D3(BJ), plus the named method's less HSE06-D3(BJ)'s on H12FGeSi4, which is cut from each structure around the reacting atoms, with H on its 9 cut bonds. A gas is its own cluster. Those runs are PySCF's, all-electron and scalar-relativistic (X2C), with density fitting and no counterpoise correction. The functionals are in x2c-TZVPPall with added diffuse functions, and the VV10 and rVV10 terms are evaluated on densities that were converged without them. CCSD(T) is on restricted Hartree–Fock orbitals in x2c-TZVPPall, with a frozen core, and without the empty natural orbitals that MP2 and HSE06 hardly fill. MP2 adds those orbitals and the step to x2c-QZVPPall with diffuse functions, without extrapolating. Whatever the cluster leaves out, such as most of a molecule's binding by dispersion, stays the hybrid's. As a test of the cut, the change from r²SCAN+rVV10 to HSE06-D3(BJ) in the reaction energy differs by 0.01 eV between cluster and slab, or 1% of that value. In six steps of deposition, ωB97M-V's values on a cluster lay a mean 0.07 eV (6%) from its values on the whole slab in our DFT code, mostly binding more, and 0.19 eV (25%) for one adsorption.", "zero_point_terms": "They are harmonic, from the vibrations of 9 atoms at and around the reacting bonds, with all the others held. DFT's are from central differences of 0.03 Å, which soften the turning of an X–H, so that a free H₂'s or HF's reads up to about 200i cm⁻¹. "}, "known_errors": ["For five abstractions of H from silanes and germane by H or Br atoms in the gas, whose measured activation energies are 0.03 to 0.22 eV, r²SCAN+rVV10 and HSE06-D3(BJ) gave no barrier, and CCSD(T) on r²SCAN+rVV10's paths was 67% too low, so all missed our mark. The highest step of one atom's removal didn't predict the measured activation energies of eight whole etches of Si and SiO₂, and missed our mark. Three of those, all by halogens or their atoms, had a stage for which no path to a stable product was found, and the other five were off by 0.8 eV on average (about 80%). These checks, and any counts of repeated searches, are from calculations in our DFT code, another code. The quickest 26 of 28 steps that were searched afresh in both codes had the same sort of outcome, though in one a search found only a part of the path. Their r²SCAN+rVV10 barriers and other energies differed by a mean 0.018 eV (under 2%), and by at most 0.05 eV but for two reaction energies (0.13 and 0.28 eV), whose searches probably found different products. The other 2 weren't compared.", "In a random 44 steps with a whole barrier, a harder search from another seed moved that by a mean 0.04 eV (3%), and lowered no highest saddle by over 0.05 eV, but in two it found only a barrier 0.3 or 0.5 eV (5 or 48%) higher. Of eight with a partial or stray path, it lowered one by 1.05 eV (75% of those barriers' mean). Of 11 with no barrier, it gave a saddle in one. ", "Energies are electronic ones, extrapolated to no smearing, with no zero-point, thermal or entropy terms and no spin–orbit coupling. They hold for this slab and coverage, and the slab's size wasn't varied for this case."], "doubts": ["Semilocal DFT spreads an unpaired electron too widely, which usually lowers a radical's barriers, and can remove them."], "reacting_bonds": {"mechanism_searched": "The radical binds to the reacting Ge atom, and the bond parts. An attack on the bond's other atom is another step.", "site_and_mechanism": "directly", "bonds_to_form": ["Ge72–H76"], "bonds_to_break": ["Ge72–Si46"]}, "outcome": "No barrier was found along this path. DFT followed it downhill to the reacted state. It starts 0.04 eV below the reactants apart, with the gas's nearest atom 2.8 Å from one of the surface's. That took a rough scan of the bonds' lengths out of a shallow minimum, which rose by no more than 0.06 eV. The step's largest rise is from the path's end to the products apart.", "values": [{"quantity": "barrier from the path's start to its end", "definition": "No saddle was found, in r²SCAN+rVV10. The other methods didn't test that.", "eV": {"r²SCAN+rVV10": 0.0}}, {"quantity": "largest rise", "definition": "Each method's own largest rise from one state to a later one, between the reactants and the products, among the states that it calculated. In r²SCAN+rVV10 it's from the path's end to the products apart.", "eV": {"r²SCAN+rVV10": 0.25, "CCSD(T) on a cluster": 0.25, "HSE06-D3(BJ)": 0.32, "rev-vdW-DF2": 0.25, "RPBE": 0.02, "ωB97M-V on a cluster": 0.28}, "agreement": "The slab's 3 methods with dispersion span 0.07 eV, or 28% of r²SCAN+rVV10's value.", "zero_point_term_to_add_eV": {"r²SCAN+rVV10": -0.01}}, {"quantity": "adsorption energy", "definition": "The energy of the path's start less that of the reactants apart. It's negative where the gas binds, before it reacts. Only places near the reacting sites were searched.", "eV": {"r²SCAN+rVV10": -0.04, "CCSD(T) on a cluster": 0.0, "HSE06-D3(BJ)": -0.01, "rev-vdW-DF2": -0.04, "RPBE": 0.02, "ωB97M-V on a cluster": 0.02}, "agreement": "The slab's 3 methods with dispersion agree on the sign, and span 0.03 eV.", "zero_point_term_to_add_eV": {"r²SCAN+rVV10": 0.02}}, {"quantity": "reaction energy", "definition": "The energy of the products apart less that of the reactants apart. It's negative where the step releases energy. The surface after was relaxed from this path's end, and may not be in its lowest form.", "eV": {"r²SCAN+rVV10": -0.8, "CCSD(T) on a cluster": -0.78, "HSE06-D3(BJ)": -0.66, "rev-vdW-DF2": -0.87, "RPBE": -1.17, "ωB97M-V on a cluster": -0.74}, "agreement": "The slab's 3 methods with dispersion agree on the sign, and span 0.21 eV, or 26% of r²SCAN+rVV10's value. RPBE, without dispersion, has the same sign as r²SCAN+rVV10.", "zero_point_term_to_add_eV": {"r²SCAN+rVV10": 0.18}}, {"quantity": "reaction energy before anything leaves", "definition": "The energy of the path's end less that of the reactants apart.", "eV": {"r²SCAN+rVV10": -1.04, "CCSD(T) on a cluster": -1.03, "HSE06-D3(BJ)": -0.98, "rev-vdW-DF2": -1.12, "RPBE": -1.05, "ωB97M-V on a cluster": -1.02}, "agreement": "The slab's 3 methods with dispersion agree on the sign, and span 0.14 eV, or 13% of r²SCAN+rVV10's value. RPBE, without dispersion, has the same sign as r²SCAN+rVV10.", "zero_point_term_to_add_eV": {"r²SCAN+rVV10": 0.19}}, {"quantity": "desorption energy of what leaves", "definition": "The energy of the products apart less that of the path's end. It includes the surface's relaxation afterwards, and no barrier to it was searched for.", "eV": {"r²SCAN+rVV10": 0.25, "CCSD(T) on a cluster": 0.25, "HSE06-D3(BJ)": 0.32, "rev-vdW-DF2": 0.25, "RPBE": -0.12, "ωB97M-V on a cluster": 0.28}, "agreement": "The slab's 3 methods with dispersion agree on the sign, and span 0.07 eV, or 28% of r²SCAN+rVV10's value. RPBE, without dispersion, has the opposite sign to r²SCAN+rVV10.", "zero_point_term_to_add_eV": {"r²SCAN+rVV10": -0.01}}], "notes": ["A separate search over sites and conformers found no product of this equation alone that lies more than 0.05 eV below this path's."], "states": {"about": "All of these are r²SCAN+rVV10's, unless a key names another method. An atom's number is its place in the cell, and a bonded neighbour is any atom within about 1.3 times the sum of the covalent radii, which at a saddle can be a mere contact. Energies count from the surface before the step, with any arriving gas far away. Stiff vibrations are the harmonic ones above 1300 cm⁻¹, of the atoms around the reacting bonds alone. An atom's moment is that within its Voronoi cell. A slab's gap and edges are those of the whole thin slab at its k-points, surface states and underside included, so they aren't the material's own. Those points omit Γ, so they can overstate even the slab's gap, and serve only to compare states. Where a molecule has no bound empty level, its LUMO is a state of its box. The dipole is the whole cell's, and is positive where its positive end is on top. Bader's charges are left out where their basins were doubtful, and on a slab with covalent bonds between like atoms, where their signs can mislead. Hirshfeld's are on another scale, and are usually several times smaller. ", "in_order": [{"state": "the surface before the step", "is": "a minimum", "lengths_Å": {"Ge72–Si46": 2.38}, "stiff_vibrations_per_cm": [2107, 2125], "bonded_neighbours_Å": {"Si46": "Si43 2.35, Si45 2.35, Si37 2.35, Ge72 2.38", "Ge72": "H74 1.53, H73 1.53, F75 1.76, Si46 2.38"}, "hirshfeld_charges_e": {"Si46": 0.0, "Ge72": 0.32}, "gap_eV": {"r²SCAN+rVV10": 1.43, "HSE06-D3(BJ)": 1.85}, "band_edges_from_the_vacuum_eV": {"r²SCAN+rVV10": {"highest_filled": -5.24, "lowest_empty": -3.81}, "HSE06-D3(BJ)": {"highest_filled": -5.49, "lowest_empty": -3.63}}, "dipole_e_Å": -0.12}, {"state": "the arriving gas", "is": "an atom of H", "bonded_neighbours_Å": {"H76": "none"}, "hirshfeld_charges_e": {"H76": 0.0}, "moments_muB": {"molecule": 1.0, "H76": 1.0}}, {"state": "the path's start", "is": "a minimum", "energy_eV": -0.04, "lengths_Å": {"Ge72–H76": 3.15, "Ge72–Si46": 2.38}, "stiff_vibrations_per_cm": [2105, 2122], "bonded_neighbours_Å": {"Si46": "Si43 2.34, Si45 2.35, Si37 2.35, Ge72 2.38", "Ge72": "H74 1.53, H73 1.53, F75 1.76, Si46 2.38", "H76": "none"}, "hirshfeld_charges_e": {"Si46": 0.0, "Ge72": 0.3, "H76": 0.02}, "moments_muB": {"cell": 1.0, "H76": 0.97}, "gap_eV": {"r²SCAN+rVV10": 1.43, "HSE06-D3(BJ)": 1.85}, "dipole_e_Å": -0.12}, {"state": "the path's end", "is": "a minimum", "energy_eV": -1.04, "lengths_Å": {"Ge72–H76": 1.52, "Ge72–Si46": 3.54}, "stiff_vibrations_per_cm": [2149, 2169, 2175], "bonded_neighbours_Å": {"Si46": "Si43 2.32, Si37 2.32, Si45 2.32", "Ge72": "H73 1.52, H74 1.52, H76 1.52, F75 1.76", "H76": "Ge72 1.52"}, "hirshfeld_charges_e": {"Si46": 0.03, "Ge72": 0.39, "H76": -0.05}, "moments_muB": {"cell": 1.0, "Si46": 0.6}, "gap_eV": {"r²SCAN+rVV10": 1.13, "HSE06-D3(BJ)": 1.49}, "dipole_e_Å": 0.2}, {"state": "the surface after the step", "is": "a minimum", "bonded_neighbours_Å": {"Si46": "Si37 2.33, Si45 2.33, Si43 2.33"}, "hirshfeld_charges_e": {"Si46": 0.02}, "moments_muB": {"cell": 1.0, "Si46": 0.67}, "gap_eV": {"r²SCAN+rVV10": 1.12, "HSE06-D3(BJ)": 1.51}, "band_edges_from_the_vacuum_eV": {"r²SCAN+rVV10": {"highest_filled": -5.06, "lowest_empty": -3.95}, "HSE06-D3(BJ)": {"highest_filled": -5.3, "lowest_empty": -3.79}}, "dipole_e_Å": 0.0}, {"state": "the leaving gas", "is": "a molecule of GeH₃F", "lengths_Å": {"Ge72–H76": 1.52}, "stiff_vibrations_per_cm": [2159, 2178, 2179], "bonded_neighbours_Å": {"Ge72": "H73 1.52, H76 1.52, H74 1.52, F75 1.75", "H76": "Ge72 1.52"}, "hirshfeld_charges_e": {"Ge72": 0.42, "H76": -0.05}, "homo_lumo_gap_eV": {"r²SCAN+rVV10": 7.68, "HSE06-D3(BJ)": 8.42}}]}, "structures": {"about": "Positions in Å of the reacting groups and the atoms that hold them, with the vacuum along +z. The minima and saddles are r²SCAN+rVV10's. The slab is periodic in its plane, so two bonded atoms may be printed a cell apart.", "the path's start": "Si37 5.77 5.55 13.77; Si43 1.91 5.55 13.75; Si45 3.85 2.21 13.77; Si46 3.84 4.44 14.50; Ge72 3.86 4.40 16.88; H73 3.97 5.77 17.56; H74 2.76 3.56 17.53; F75 5.36 3.57 17.27; H76 3.86 4.42 20.02", "the path's end": "Si37 5.78 5.55 13.77; Si43 1.91 5.55 13.75; Si45 3.85 2.21 13.77; Si46 3.84 4.44 14.41; Ge72 3.89 4.39 17.95; H73 3.91 5.85 17.54; H74 2.65 3.65 17.48; F75 5.25 3.63 17.15; H76 4.18 4.18 19.44"}, "run_times": ["relaxations with the learned potential PET-MAD and D3(BJ) (75 atoms): 74 s on 8 vCPUs (AMD EPYC).", "search for the step's paths with the learned potential PET-MAD and D3(BJ) (76 atoms): 892 s on 16 vCPUs (AMD EPYC).", "starts for a second search with the learned potential PET-MAD and D3(BJ) (76 atoms): 92 s on 8 vCPUs (AMD EPYC).", "searches for saddles and their ends with a learned potential, and not DFT (76 atoms): 22 s on one shared H100.", "single points on a second search's paths with the learned potential PET-MAD and D3(BJ) (76 atoms): 57 s on 4 vCPUs (AMD EPYC).", "search for the lowest product with the learned potential PET-MAD and D3(BJ) (76 atoms): 74 s on 16 vCPUs (AMD EPYC).", "first guesses at the step's saddles with the learned potential PET-MAD and D3(BJ) (76 atoms): 166 s on 16 vCPUs (AMD EPYC).", "relaxations with a learned potential, and not DFT (71 atoms): 4 s on one shared H100.", "checks of the proposed structures with the learned potential PET-MAD and D3(BJ) (76 atoms): 53 s on 8 vCPUs (AMD EPYC).", "single points of a molecule or a capped cluster in HSE06-D3(BJ), ωB97M-V, r²SCAN+rVV10, in a triple-zeta basis, in PySCF, 6 runs (1 to 18 atoms): 7 to 285 s each on 8 vCPUs (AMD EPYC, Intel Xeon).", "CCSD(T) of a molecule or a capped cluster in a triple-zeta basis, with MP2 in a quadruple-zeta one, in PySCF, 4 runs (13 to 18 atoms): 138 to 1,612 s each on 16 vCPUs (AMD EPYC, Intel Xeon).", "CCSD(T) of a molecule or a capped cluster in a triple-zeta basis, with MP2 in a quadruple-zeta one, in PySCF, 2 runs (1 to 5 atoms): 4 to 59 s each on 8 vCPUs (AMD EPYC)."]}